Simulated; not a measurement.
{"formula": "Rb2HAsO4·6H2O", "space_group": "Cc", "property": "spin–orbit splittings at the band edges", "method": {"name": "r²SCAN with spin–orbit coupling", "program": "dft", "known_error": "In our tests on 11 semiconductors with no atom heavier than tellurium, r²SCAN's split-off energies were typically 5% under the measured ones (in Carrier and Wei, arXiv:cond-mat/0403409), while its gaps are usually too narrow, and its spin splittings have had only one test against measurement (Sakano et al., arXiv:1205.3005)."}, "notes": ["The bands, and so the gap, were made self-consistent with spin–orbit coupling, with no atom moved.", "Coordinates of k are in the reciprocal axes of the conventional cell.", "The remaining notes are on the crystal's structure and ground state.", "The gap in r²SCAN is typically 20 to 30% too narrow, by our tests."], "structure": {"cell": {"a": 9.275, "b": 9.591, "c": 12.953, "beta": 93.89}, "sites": [["Rb", "4a", 0, 0.1207, 0], ["Rb", "4a", 0.1228, 0.2506, 0.7121], ["H", "4a", 0.0201, 0.0554, 0.2706], ["H", "4a", 0.1006, 0.2302, 0.4514], ["H", "4a", 0.157, 0.4767, 0.4509], ["H", "4a", 0.2029, 0.4685, 0.065], ["H", "4a", 0.2339, 0.1383, 0.4717], ["H", "4a", 0.274, 0.3098, 0.9438], ["H", "4a", 0.2808, 0.1346, 0.1567], ["H", "4a", 0.3068, 0.141, 0.3237], ["H", "4a", 0.335, 0.133, 0.0448], ["H", "4a", 0.3734, 0.1937, 0.8955], ["H", "4a", 0.3671, 0.4799, 0.256], ["H", "4a", 0.3993, 0.0659, 0.6388], ["H", "4a", 0.4302, 0.0414, 0.3695], ["As", "4a", 0.0857, 0.3421, 0.2422], ["O", "4a", 0.0362, 0.3767, 0.3627], ["O", "4a", 0.1425, 0.1614, 0.5003], ["O", "4a", 0.1499, 0.179, 0.234], ["O", "4a", 0.1919, 0.4648, 0.1969], ["O", "4a", 0.2299, 0.4702, -0.0074], ["O", "4a", 0.2792, 0.2108, 0.9239], ["O", "4a", 0.3592, 0.0994, 0.1155], ["O", "4a", 0.3861, 0.1331, 0.3774], ["O", "4a", 0.4262, 0.1631, 0.6606], ["O", "4a", 0.4639, 0.4749, 0.2913]], "relaxed_in": "r²SCAN", "starting_structure": "a guess, made by putting other elements into another crystal's structure, and relaxing or resizing it with learned potentials"}, "values": {"r²SCAN_gap_without_the_coupling_eV": 4.98, "r²SCAN_gap_with_the_coupling_eV": 4.98, "valence_top_at": "zone-boundary point k = (0, 1, 0)", "conduction_bottom_at": "Γ", "valence_spin_splitting_meV": 0, "valence_spin_splitting_coefficient_α_eV_Å": "under 0.05", "conduction_spin_splitting_meV": 0, "conduction_spin_splitting_coefficient_α_eV_Å": "under 0.05"}, "ground_state": {"method": "r²SCAN", "program": "dft", "energy_above_hull_meV_per_atom": 0, "magnetic_order": "none"}, "notes_on_the_results": {"notes": ["Without the coupling, neither edge is a threefold level that lies clear of the other bands, so no split-off energy is given.", "Spins at the valence edge: the band's two branches lie within 1 meV of each other. Near the zone-boundary point k = (0, 1, 0) they have no splitting that is linear in k, or one with a coefficient under 0.05 eV Å.", "Spins at the conduction edge: the band's two branches lie within 1 meV of each other. Near Γ they have no splitting that is linear in k, or one with a coefficient under 0.05 eV Å."]}, "run_times": {"this_property": ["r²SCAN+SOC single point with band energies (52 atoms, 18 k-points, with a search for the band edges over many further k-points): 2.5 min on 16 vCPUs (Intel Xeon)."]}}